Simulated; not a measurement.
{"series": "The residual resistivity of PtSi (MnP type) with Pt on sites of Si", "what_changes": "their number", "about": "These values are gathered from the members' own records, and the series may have further members that aren't given here. A pair of members is compared in the methods that have both. The methods disagree on it if two put it in opposite orders, each by more than any stated margin, and it's otherwise too close to tell if one is within that margin. Signs are counted likewise. A percentage is null where the mean size is within the margin. Agreement between methods doesn't show that they're right.", "quantities": [{"quantity": "the residual resistivity, in µΩ·cm", "methods_and_checks": ["The Kubo–Greenwood formula on plane-wave DFT in VASP, with our own extrapolation from an added scattering rate η to none, in three random supercells of about 200 sites, with their atoms at rest after relaxations by a learned potential and then PBEsol. The cells' scatter leaves a value unsure by several per cent or more, in all the methods alike, so close members' order is unsure. We didn't calculate whether a crystal would hold so much disorder. We compared about 680 of our results with about 3 defects for each 100 sites, in PBEsol, with the dilute limit by another method and program, which they needn't match exactly. In hosts with ample carriers, about 530 defects with no spin gave a median of 0.99 times that limit, with four fifths between 0.78 and 1.22 times, and all between 0.3 and 2.5. Another 70 weak scatterers, whose limit is under 5 µΩ·cm, gave 0.8 to 2.3 times, and 34 that were run with spin 0.2 to 1.9. In semimetals and other hosts with few carriers, 46 gave 0.1 to 3.3 times. That leaves out the cases that we call unresolved and ten whose guests lay in another place, and no larger amount was compared. The functionals share these errors, so their spread is no bound on them. This method narrowly passed its lab check on crystals. r²SCAN (or PBEsol, for three with moments) was off by a factor of 1.32 on average, where our limit for passing is 1.35, against the measured residual resistivities of 21 crystals with 2 to 26% of vacancies or solutes. It gave 0.6 to 1.3 times the measured value, but 3.5 times for one nitride whose perfect crystal is unstable. It put in the right order all ten pairs that differ only in amount, and whose measured values differ by over 20%. None had interstitials or exchanged atoms, and none was of NiAl, TiN, Ru, Mo, Rh or Ir."], "members": [{"member": "3.0 for each 100 of all its sites, which is 6% of its Si sites", "note": "Even with no defects, the shaken crystal's atoms ended 0.10 Å (rms) from the sites that another functional gave, so the host is unstable, or its structure depends on the functional. Its own distortion is in these values and in the perfect crystal's. In our other runs, in r²SCAN, this crystal distorted throughout a point defect's cell, so part of the value may come from the host's own distortion.", "r²SCAN": 46.2, "PBEsol": 47.0, "LDA": 47.4}, {"member": "6.0 for each 100 of all its sites, which is 12% of its Si sites", "note": "Even with no defects, the shaken crystal's atoms ended 0.10 Å (rms) from the sites that another functional gave, so the host is unstable, or its structure depends on the functional. Its own distortion is in these values and in the perfect crystal's. In our other runs, in r²SCAN, this crystal distorted throughout a point defect's cell, so part of the value may come from the host's own distortion. A cell changed its shape by 5%, which a film's surroundings might not allow.", "r²SCAN": 114.0, "PBEsol": 113.0, "LDA": 113.0}, {"member": "12.0 for each 100 of all its sites, which is 24% of its Si sites", "note": "Even with no defects, the shaken crystal's atoms ended 0.10 Å (rms) from the sites that another functional gave, so the host is unstable, or its structure depends on the functional. Its own distortion is in these values and in the perfect crystal's. In our other runs, in r²SCAN, this crystal distorted throughout a point defect's cell, so part of the value may come from the host's own distortion. In the relaxation up to 16% of a cell's atoms on sites moved by over 0.6 Å, so the lattice has partly rebuilt itself, and the name says only how it began. A cell changed its shape by 8%, which a film's surroundings might not allow.", "r²SCAN": 165.0, "PBEsol": 162.0, "LDA": 161.0}], "agreement": {"margin": 2.0, "all methods": {"on_each_member's_sign": {"agree": 3, "disagree": 0}, "on_each_pair's_order": {"agree": 3, "disagree": 0}}, "PBEsol against r²SCAN": {"on_each_member's_sign": {"agree": 3, "disagree": 0}, "on_each_pair's_order": {"agree": 3, "disagree": 0}, "mean_difference": -1.07, "mean_absolute_difference_as_percent_of_the_mean_size": 1.5, "mean_absolute_difference_in_changes_between_members_as_percent_of_their_mean_size": 3.2}, "LDA against r²SCAN": {"on_each_member's_sign": {"agree": 3, "disagree": 0}, "on_each_pair's_order": {"agree": 3, "disagree": 0}, "mean_difference": -1.27, "mean_absolute_difference_as_percent_of_the_mean_size": 1.9, "mean_absolute_difference_in_changes_between_members_as_percent_of_their_mean_size": 4.4}}}]}